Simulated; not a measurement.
{"formula": "BaCaMnF7", "space_group": "P2_1/c", "property": "Bader charges", "method": {"name": "r²SCAN+U (U = 1.7 eV on Mn), with Bader's analysis of the density", "program": "our DFT code", "known_error": "In our tests on over 100 crystals, our DFT code's and VASP's mean charges of an element differed by 0.01 e in the median, and by about 0.3 e at most, in perchlorates, where our DFT code's match a calculation with all the electrons."}, "notes": ["Sites are numbered by element in the order of the structure's list, and are given only where an element's atoms differ by 0.05 e or more.", "A Bader charge is not an oxidation state: in a salt it's usually smaller, and in an alloy it also counts how the atoms share the space.", "Our own script averages the atoms' charges, and gives any maximum of the density on a bond between two like atoms of a non-metal or metalloid to those atoms.", "The remaining notes are on the crystal's structure and ground state.", "In our tests on five chlorides and bromides, the gap in r²SCAN with a U was up to 1.5 eV too narrow. We have tested no fluoride, whose gap may be several eV too narrow.", "r²SCAN+U can choose the wrong magnetic order, or give one to a crystal that really has none."], "caution": "The crystal's structure or ground state is in some doubt; see the notes after the results.", "structure": {"cell": {"a": 5.66, "b": 10.849, "c": 9.324, "beta": 94.13}, "sites": [["Ba", "4e", 0.2207, 0.1582, 0.4744], ["Ca", "4e", 0.226, 0.5726, 0.3685], ["Mn", "4e", 0.2997, 0.654, 0.7082], ["F", "4e", 0.0106, 0.7505, 0.7831], ["F", "4e", 0.1154, 0.5173, 0.1465], ["F", "4e", 0.1419, -0.0198, 0.1149], ["F", "4e", 0.2215, 0.7395, 0.54], ["F", "4e", 0.4106, 0.1066, 0.9129], ["F", "4e", 0.3936, 0.5586, 0.8633], ["F", "4e", 0.4906, 0.713, 0.283]], "relaxed_in": "r²SCAN+U (U = 1.7 eV on Mn)", "starting_structure": "a calculated one from the Materials Project"}, "values": {"mean_charges_e": {"Ba": 1.76, "Ca": 1.69, "Mn": 2.03, "F": -0.78}, "charges_of_unlike_sites_e": {"F1": -0.83, "F2": -0.83, "F3": -0.76, "F4": -0.74, "F5": -0.83, "F6": -0.73, "F7": -0.77}, "mean_basin_volumes_Å3": {"Ba": 24.0, "Ca": 11.5, "Mn": 7.6, "F": 14.2}}, "ground_state": {"method": "r²SCAN+U", "program": "our DFT code", "energy_above_hull_meV_per_atom": 35, "magnetic_order": "antiferromagnetic", "kind_of_order_is_decided_in_this_method": false}, "notes_on_the_results": {"notes": ["The remaining notes are on the crystal's structure and ground state.", "The crystal's relaxation moved far from the starting structure.", "The magnetic order is undecided, since the lowest states are too close to rank with confidence.", "The gap depends on the order: in r²SCAN+U and on the same k-points, another state, with a net moment of 2.0 μB per formula unit, has a gap that is 0.07 eV narrower."]}, "run_times": {"this_property": ["Our DFT code, r²SCAN+U single point with Bader charges (40 atoms, 72 k-points, spin-polarised): 2.5 min on 16 vCPUs (AMD EPYC)."]}}